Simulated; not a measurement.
{"formula": "Cr4GeS8", "space_group": "F-43m", "property": "piezoelectric response", "method": {"name": "r²SCAN, from the Berry phases and stresses of strained cells, the Born charges and the vibrations at Γ, at 0 K, with those charges from Berry phases, and with the electronic permittivity in PBEsol+U (U = 2.8 eV on Cr), in its magnetic order and averaged over that order's domains", "program": "dft", "known_error": "In our tests of r²SCAN on three crystals like wurtzite, d₃₃ was 2 to 20% from the measured one, and a soft crystal's coefficients, or those whose electrons' and atoms' parts largely cancel, can be much further off; none of those tests was on a magnet."}, "notes": ["The coefficients are the independent ones of one structural domain, in Voigt's notation, with x along a and y in the plane of a and b. e is for a held strain, and d for a free crystal. Both change sign in the inverted crystal.", "The remaining notes are on the crystal's structure and ground state.", "r²SCAN can choose the wrong magnetic order, or give one to a crystal that really has none."], "caution": "Some of these results are doubtful; see the notes after them.", "structure": {"cell": {"a": 9.866}, "sites": [["Cr", "16e", 0.385, 0.385, 0.385], ["Ge", "4a", 0, 0, 0], ["S", "16e", 0.1333, 0.1333, 0.1333], ["S", "16e", 0.6201, 0.6201, 0.6201]], "relaxed_in": "r²SCAN", "starting_structure": "a calculated one, made by putting other elements into a structure from the Materials Project or the Crystallography Open Database and relaxing it with the learned potential PET-OMat"}, "values": {"largest_longitudinal_e_C_per_m2": null, "largest_longitudinal_d_pC_per_N": null, "largest_shear_d_pC_per_N": null, "size_of_hydrostatic_d_pC_per_N": null, "largest_longitudinal_g_mV_m_per_N": null, "largest_thickness_coupling_k2_percent": null, "largest_shear_thickness_coupling_k2_percent": null, "largest_clamped_film_e31f_C_per_m2": null, "largest_harvesting_figure_GPa": null, "e_C_per_m2": null, "d_pC_per_N": null}, "ground_state": {"method": "r²SCAN", "program": "dft", "energy_above_hull_meV_per_atom": 19, "magnetic_order": "antiferromagnetic"}, "notes_on_the_results": {"notes": ["Perturbation theory here doesn't take r²SCAN with spin, so the electronic permittivity, on which k² and g rest in part, is PBEsol+U's. HSE06 gave no electronic permittivity. The response to a field didn't converge with the k-points of our usual mesh, and no finer one was run. So PBEsol stood in for HSE06, with a U of 2.8 eV on Cr. In our tests PBEsol+U's value was 8 to 34% above HSE06's in seven magnets, and 81% in one with a narrow gap, so it doesn't compare well with another crystal's in HSE06.", "The numbers that follow are only as calculated, and are too unsure to count as results. In PBEsol+U the least direct gap is only 0.27 eV, under our limit of 0.3 eV, below which the response to a field may not be converged.", "Piezoelectric stress coefficient: e₁₄ = −0.17 C/m². Strain coefficient, for a free crystal, as calculated but too unsure to count: d₁₄ = −3.7 pC/N.", "Elastic constants, with the atoms free and no field: C₁₁ = 106, C₁₂ = 42.3 and C₄₄ = 45.9 GPa.", "The longitudinal e is largest in size along [111], at −0.20 C/m². Of that, −0.24 comes from the electrons with the atoms held, and +0.04 from the atoms' shifts.", "A plate's most nearly longitudinal thickness vibration has a coupling k² of up to 0.2%, with the plate's normal along [111]. Along it, the static permittivity with the cell held is 14.5, and the stiffness against stretching is 125 GPa. A shear thickness vibration's k² is up to 0.5%, with the normal along [110]. Its motion is along (x, y, z) = (0.00, 0.00, 1.00), with an e of 0.17 C/m² in size and a stiffness at zero field of 45.9 GPa. The static permittivity along that normal is 14.5.", "In a film that its substrate holds in the plane, the transverse coefficient e₃₁,f, which is the charge on its faces for a stretch in the plane, is up to 0.17 C/m² in size, with the film's normal along [001]. With that normal, e₃₁,f is −0.17 C/m² for a stretch along (x, y, z) = (0.71, 0.71, 0.00), against +0.17 for one across that. Of the −0.17, −0.21 comes from the electrons with the atoms held, and +0.04 from the atoms' shifts. The harvesting figure e₃₁,f²/ε is up to 0.22 GPa, with the normal along [001], where the film's relative permittivity is 14.5.", "In size, the largest longitudinal d is 2.1 pC/N, along [111]. The largest voltage coefficient g of a plate with electrodes on its faces, which is d over the free crystal's permittivity, both along its normal, is 16.5 mV m/N, along [111]. The largest shear coefficient of any cut is 3.7 pC/N in size, with the field along [001], and the shear in the plane normal to the field. The crystal isn't polar, so an equal pressure on all sides gives no polarisation.", "A comparison in PBEsol, with a U of 2.8 eV on Cr, on the crystal relaxed again, gave no result. In PBEsol+U the least direct gap is only 0.22 eV, under our limit of 0.3 eV, below which the response to a field may not be converged. That relaxation, and any run in PBEsol with phonons or Berry phases, count in this record's times, but not in its values.", "The remaining notes are on the crystal's structure and ground state.", "In its magnetic order, a distortion strains the crystal by up to 0.8% and shifts atoms by up to 0.04 Å, which is averaged out in the structure that is given.", "Without a U, the gap in r²SCAN of a compound with moments on an open d shell can be several times too narrow."]}, "run_times": {"this_property": ["r²SCAN finite-difference Γ-point phonons with their ground state (26 atoms, 96 k-points, spin-polarised): 12 min on 16 vCPUs (Intel Xeon).", "r²SCAN single point with Berry-phase polarisation, 20 runs (26 atoms, spin-polarised): from 26 s (245 k-points) to 2.5 min (144 k-points) on 16 vCPUs, summing to 28 min.", "HSE06 single point (26 atoms, 3×3×3 k-mesh, spin-polarised): 80 s on 16 vCPUs (Intel Xeon).", "HSE06 DFPT permittivity and Born charges with their ground state (26 atoms, 3×3×3 k-mesh, spin-polarised): 34 min on 32 vCPUs (AMD EPYC).", "PBEsol+U single point, 6 runs (26 atoms, 36 k-points, spin-polarised): 22 to 57 s each on 4 vCPUs, summing to 4.4 min.", "PBEsol+U single point, 3 runs (26 atoms, spin-polarised): from 14 s to 20 s (both of those: 96 k-points) on 16 vCPUs, summing to 50 s.", "PBEsol+U search for the lowest filling of the orbitals (26 atoms, 8 k-points, spin-polarised, light settings): 13 s on 4 vCPUs (AMD EPYC).", "PBEsol+U single point with band energies, 4 runs (26 atoms, 96 k-points, spin-polarised): from 13 s (bands at 6 k-points) to 31 s (bands at 40 k-points) on 16 vCPUs, summing to 90 s.", "PBEsol+U DFPT permittivity and Born charges with their ground state (26 atoms, 96 k-points, further k-points of its own for the field's response, spin-polarised): 3.3 min on 16 vCPUs (AMD EPYC).", "PBEsol+U relaxation (26 atoms, 36 k-points, spin-polarised, 6 steps): 18 s on 16 vCPUs (AMD EPYC).", "Together these used 31 vCPU-hours."]}}